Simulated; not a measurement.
{"formula": "PbLuCuSe3", "space_group": "Cmcm", "property": "phonon spectrum", "method": {"name": "harmonic phonons by finite displacements in r²SCAN", "program": "Our DFT code for the forces and phonopy 4.13 for the interpolation, with our own scripts for the force constants and sums", "known_error": "In our tests of r²SCAN, 11 of 136 crystals with a measured structure had an imaginary mode, and in 7 crystals whose lowest mode was at 20i to 73i cm⁻¹, VASP's lay within 9 cm⁻¹ of it."}, "notes": ["The force constants are from frozen waves at 6 distinct wavevectors, on a superlattice that is at least 8 Å across.", "The LO–TO splitting is from Born charges and ε∞ found by perturbation theory in our DFT code with r²SCAN.", "The optical frequencies at Γ are without the shift of the longitudinal modes.", "The zone's boundary is listed only where a wave doubles the cell.", "The dispersion's lines are in the reciprocal axes of the conventional cell, and run from Γ up to the wave that doubles the primitive cell. A point with * is interpolated, which is least sure for the lowest branches, and can make a real mode imaginary. At ζ = 0 the longitudinal modes have their shift for that direction. On a superlattice under 10 Å across, a low mode with * can be off by half or more, as one was in our test of HfVGe.", "A negative frequency is an imaginary one.", "Wavevectors q are in the reciprocal axes of the conventional cell. After ≡ comes the shortest equivalent one.", "The vibrations are calculated without spin–orbit coupling, which can shift them with such heavy atoms.", "The remaining notes are on the crystal's structure and ground state.", "r²SCAN puts Cu's and Ag's filled d levels too high, so such a compound's gap is typically 0.6 to 1.1 eV too narrow, and can close.", "With spin–orbit coupling a gap in r²SCAN is usually too narrow, so it needn't be nearer the real one than the gap without."], "caution": "Some of these results are doubtful; see the notes after them.", "values": {"has_imaginary_modes": true, "most_imaginary_frequency_cm-1": -15, "most_imaginary_at": "q = (1, 0, 0) ≡ (0, 1, 0)", "highest_frequency_cm-1": 200, "optical_frequencies_at_gamma_cm-1": [5, 9, 27, 47, 47, 51, 62, 66, 66, 69, 76, 82, 85, 87, 111, 118, 120, 125, 129, 130, 138, 148, 152, 152, 153, 159, 167, 167, 179, 183, 183, 184, 185], "highest_longitudinal_frequency_at_gamma_cm-1": 197, "frequencies_at_zone_boundary_cm-1": {"q = (1, 0, 0) ≡ (0, 1, 0)": [-15, 3, 14, 37, 37, 38, 44, 53, 55, 64, 65, 65, 76, 82, 84, 85, 89, 118, 122, 125, 125, 127, 130, 135, 147, 147, 149, 160, 161, 168, 169, 173, 178, 182, 191, 200], "q = (0, 0, 1/2)": [6, 6, 14, 14, 36, 36, 45, 45, 62, 62, 66, 66, 75, 75, 83, 83, 96, 96, 118, 118, 128, 128, 143, 143, 151, 151, 153, 153, 167, 167, 180, 180, 185, 185, 187, 187], "q = (1, 0, 1/2) ≡ (0, 1, 1/2)": [10, 10, 27, 27, 44, 44, 50, 50, 65, 65, 66, 66, 70, 70, 86, 86, 98, 98, 123, 123, 126, 126, 138, 138, 148, 148, 148, 148, 164, 164, 174, 174, 184, 184, 193, 193], "q = (1/2, 1/2, 0)": [21, 21, 37, 39, 54, 58, 63, 66, 67, 69, 70, 75, 78, 91, 95, 100, 102, 108, 125, 132, 139, 139, 140, 140, 147, 148, 161, 161, 164, 168, 171, 175, 177, 180, 181, 183], "q = (1/2, 1/2, 1/2)": [22, 22, 37, 37, 60, 60, 65, 65, 68, 68, 76, 76, 85, 85, 93, 93, 105, 105, 128, 128, 139, 139, 143, 143, 145, 145, 159, 159, 169, 169, 175, 175, 176, 176, 183, 183]}, "dispersion_cm-1": {"(ζ, 0, 0)": {"ζ = 0": [0, 0, 0, 5, 27, 47, 47, 50, 51, 62, 66, 69, 69, 76, 82, 85, 87, 111, 120, 125, 129, 129, 138, 148, 152, 152, 153, 159, 167, 167, 179, 180, 183, 183, 184, 185], "ζ = 1/2*": [19, 23, 37, 39, 58, 59, 62, 66, 67, 67, 68, 75, 78, 92, 93, 100, 106, 107, 124, 132, 139, 140, 140, 141, 145, 147, 161, 161, 165, 168, 170, 175, 177, 180, 182, 184], "ζ = 1": [-15, 3, 14, 37, 37, 38, 44, 53, 55, 64, 65, 65, 76, 82, 84, 85, 89, 118, 122, 125, 125, 127, 130, 135, 147, 147, 149, 160, 161, 168, 169, 173, 178, 182, 191, 200]}, "(0, ζ, 0)": {"ζ = 0": [0, 0, 0, 5, 9, 27, 47, 47, 51, 66, 66, 69, 76, 82, 85, 85, 96, 112, 118, 120, 125, 129, 129, 138, 148, 152, 153, 159, 163, 167, 177, 179, 183, 184, 185, 197], "ζ = 1/2*": [-10, 5, 15, 31, 32, 37, 39, 42, 53, 65, 66, 67, 76, 80, 84, 88, 93, 115, 119, 122, 125, 128, 130, 136, 146, 149, 151, 159, 162, 167, 174, 175, 180, 183, 189, 198], "ζ = 1": [-15, 3, 14, 37, 37, 38, 44, 53, 55, 64, 65, 65, 76, 82, 84, 85, 89, 118, 122, 125, 125, 127, 130, 135, 147, 147, 149, 160, 161, 168, 169, 173, 178, 182, 191, 200]}, "(0, 0, ζ)": {"ζ = 0": [0, 0, 0, 5, 9, 37, 47, 47, 51, 62, 66, 66, 74, 76, 85, 87, 93, 111, 118, 120, 125, 129, 138, 148, 149, 152, 152, 153, 167, 167, 179, 183, 183, 183, 185, 190], "ζ = 1/8*": [-2, 5, 6, 12, 14, 35, 47, 49, 50, 62, 66, 66, 73, 77, 85, 87, 93, 109, 118, 120, 125, 129, 138, 147, 149, 152, 152, 153, 167, 167, 179, 182, 183, 184, 185, 189], "ζ = 1/4*": [3, 5, 6, 20, 22, 34, 47, 47, 54, 63, 66, 66, 72, 79, 83, 86, 93, 105, 118, 119, 126, 129, 139, 146, 150, 152, 152, 153, 167, 167, 180, 181, 184, 184, 186, 189], "ζ = 1/2": [6, 6, 14, 14, 36, 36, 45, 45, 62, 62, 66, 66, 75, 75, 83, 83, 96, 96, 118, 118, 128, 128, 143, 143, 151, 151, 153, 153, 167, 167, 180, 180, 185, 185, 187, 187]}}, "density_of_states": {"bin_width_cm-1": 10, "percent_of_modes": [0, 1, 5, 4, 4, 5, 7, 8, 7, 4, 3, 0, 6, 8, 7, 6, 7, 9, 7, 1], "percent_imaginary": 0.1}, "mean_frequency_cm-1": null, "zero_point_energy_meV_per_atom": null, "vibrational_entropy_J_per_K_mol_atoms": null, "isochoric_heat_capacity_J_per_K_mol_atoms": null}, "structure": {"cell": {"a": 4.012, "b": 13.524, "c": 10.418}, "sites": [["Pb", "4c", 0, 0.2432, 0.25], ["Lu", "4a", 0, 0, 0], ["Cu", "4c", 0, 0.5311, 0.25], ["Se", "4c", 0, 0.922, 0.25], ["Se", "8f", 0, 0.362, 0.5622]], "relaxed_in": "r²SCAN", "starting_structure": "a calculated one from the Materials Project"}, "ground_state": {"method": "r²SCAN", "program": "our DFT code", "energy_above_hull_meV_per_atom": 0, "magnetic_order": "none"}, "notes_on_the_results": {"notes": ["There are imaginary modes at 1 of the 6 wavevectors that were calculated. The lowest calculated mode is 15i cm⁻¹ at the zone-boundary point q = (1, 0, 0) ≡ (0, 1, 0). It has 43% of its kinetic energy on Pb, 28% on Se and 25% on Lu, and moves the atoms mostly along c. Pb moves furthest. So the crystal would probably distort at 0 K, unless zero-point motion prevents it. Heat can make such a structure stable, which harmonic phonons can't show.", "The sums over the modes don't count as values, since they need every mode to be real. With every imaginary mode, which is 0.1% of all, taken as a real one of the same size, the sums over the zone give a mean frequency of 110 cm⁻¹, a zero-point energy of 20.5 meV per atom, and at 298 K an entropy of 45.0 and a heat capacity of 24.2 J/(K·mol of atoms)."]}, "run_times": {"this_property": ["Our DFT code, r²SCAN single point (12 atoms, 96 k-points): 25 s on 4 vCPUs (AMD EPYC).", "Our DFT code, r²SCAN single point, 55 runs: from 14 s (12 atoms, 96 k-points) to 75 s (24 atoms, 48 k-points) on 16 vCPUs, summing to 28 min.", "Our DFT code, r²SCAN DFPT permittivity and Born charges with their ground state (12 atoms, 81 k-points, further k-points of its own for the field's response): 77 s on 16 vCPUs (AMD EPYC).", "phonopy, phonon spectrum and thermal properties from given force constants (12 atoms): 6 s on 4 vCPUs (Intel Xeon).", "phonopy, phonon density of states from given force constants (12 atoms): 3 s on 4 vCPUs (Intel Xeon).", "phonopy, phonon dispersion from given force constants (12 atoms): 1 s on 4 vCPUs (Intel Xeon).", "Together these used 7.7 vCPU-hours."]}}